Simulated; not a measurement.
{"formula": "ScInSe2", "space_group": "R-3m", "property": "shifts of the vibrations at Γ with pressure", "method": {"name": "harmonic modes at Γ, from force constants by displacements in r²SCAN+rVV10, in cells with 1% less and more volume, with the shape and atoms relaxed", "program": "The DFT code, with our own scripts for the modes and their slopes", "known_error": "In our tests on 14 insulators without moments, half of 62 measured slopes, all under 10 cm⁻¹ per GPa, were met within 0.4, and nine in ten within 1.1."}, "notes": ["A Grüneisen parameter is −d ln ν/d ln V, and a slope is that times the frequency over the bulk modulus, both at zero pressure and 0 K.", "Under 50 cm⁻¹ neither a Grüneisen parameter nor a slope counts as a value, since a small error in the forces can change them much.", "In our tests, two codes' Grüneisen parameters differed by up to 0.15 for lines above 170 cm⁻¹, and mostly by up to 0.4 for those from 90 to 150, and none under 90 was compared. For a line near 90 cm⁻¹ that pressure softens fast, they were −5.9 and −4.4.", "Polar modes are taken at their transverse frequencies."], "caution": "The crystal's structure or ground state is in some doubt; see the notes after the results.", "structure": {"cell": {"a": 3.896, "c": 22.827}, "sites": [["Sc", "3a", 0, 0, 0], ["In", "3b", 0, 0, 0.5], ["Se", "6c", 0, 0, 0.2665]], "relaxed_in": "r²SCAN+rVV10", "starting_structure": "a calculated one, made by putting other elements into a structure from the Materials Project or the Crystallography Open Database and relaxing it with the learned potential PET-OMat"}, "values": {"highest_mode_slope_cm-1_per_GPa": 5.6, "highest_mode_gruneisen_parameter": 0.97, "least_gruneisen_parameter_of_modes_from_50_cm-1": 0.7, "modes": [{"frequency_cm-1": 46, "symmetry": "Eu", "allowed_in": "infrared", "gruneisen_parameter": null, "slope_cm-1_per_GPa": null, "kinetic_energy_and_motion": "In 64%, Se 28%"}, {"frequency_cm-1": 65, "symmetry": "A2u", "allowed_in": "infrared", "gruneisen_parameter": 6.4, "slope_cm-1_per_GPa": 8.7, "kinetic_energy_and_motion": "In 61%, Se 39%"}, {"frequency_cm-1": 128, "symmetry": "Eg", "allowed_in": "Raman", "gruneisen_parameter": 1.0, "slope_cm-1_per_GPa": 2.8, "kinetic_energy_and_motion": "Se 100%"}, {"frequency_cm-1": 168, "symmetry": "A1g", "allowed_in": "Raman", "gruneisen_parameter": 0.7, "slope_cm-1_per_GPa": 2.6, "kinetic_energy_and_motion": "Se 100%"}, {"frequency_cm-1": 184, "symmetry": "Eu", "allowed_in": "infrared", "gruneisen_parameter": 1.55, "slope_cm-1_per_GPa": 6.0, "kinetic_energy_and_motion": "Sc 78%, Se 22%; stretches Sc–Se"}, {"frequency_cm-1": 275, "symmetry": "A2u", "allowed_in": "infrared", "gruneisen_parameter": 0.97, "slope_cm-1_per_GPa": 5.6, "kinetic_energy_and_motion": "Sc 85%; stretches Sc–Se"}], "bulk_modulus_GPa": 48, "percent_change_of_axes_for_1_percent_of_volume": {"a": 0.35, "c": 0.3}}, "ground_state": {"method": "r²SCAN+rVV10", "program": "dft", "energy_above_hull_meV_per_atom": 36, "magnetic_order": "none"}, "notes_on_the_results": {"notes": ["A separate calculation of its harmonic spectrum, by frozen waves, found no imaginary mode at its own wavevectors.", "The remaining notes are on the crystal's structure and ground state.", "In r²SCAN+rVV10, a gap as narrow as this crystal's is often half the real one, or less."]}, "run_times": {"this_property": ["r²SCAN+rVV10 relaxation in a fixed cell, 5 runs (4 atoms, 400 k-points): from 6 s (1 step) to 10 s (2 steps) on 4 vCPUs (AMD EPYC), summing to 40 s.", "r²SCAN+rVV10 finite-difference Γ-point phonons with their ground state, 4 runs (4 atoms): from 14 s (256 k-points) to 70 s (1,323 k-points) on 16 vCPUs, summing to 2.8 min.", "Together these used 48 vCPU-minutes."]}}